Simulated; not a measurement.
{"formula": "Fe2(SeO3)3", "space_group": "P6_3/m", "property": "relaxed structure and formation energy", "method": {"name": "r²SCAN+U (U = 2.5 eV on Fe)", "program": "dft", "known_error": "On oxides and halides with a U in our tests, it missed measured formation enthalpies by 0.03 eV per atom and volumes by 1% on average. Its competing phases and elements may have used any of our builds. Put on one zero, their energies agreed within 0.13 meV per atom in nine of ten, but about one magnetic run in fifty ended in another state."}, "notes": ["A learned potential took the relaxation's first steps, and DFT finished it. No distortion of lower symmetry was looked for, except any that an order of spins or orbitals brings, so the crystal may be unstable against one.", "The hull is built from a list of measured and predicted phases of these elements, in the same method. Most of those were relaxed by a learned potential and then loosely by DFT, which in a few left the potential's cell as it was.", "The energies of the metals with a U, and of O₂, F₂ and Cl₂, each have a shift that is fitted to measured formation enthalpies.", "A label such as O1 counts that element's sites, in the structure's order.", "The formation energy is relative to Fe's fitted energy, trigonal Se and O₂'s fitted energy.", "Our list of phases has no other structure of this formula, so none was compared.", "In our tests on oxides, the gap in r²SCAN with a U missed measured ones by 0.5 eV on average, and was about as often too wide as too narrow.", "r²SCAN+U can choose the wrong magnetic order, or give one to a crystal that really has none."], "structure": {"cell": {"a": 7.942, "c": 7.371}, "sites": [["Fe", "4f", "1/3", "2/3", 0.0467], ["Se", "6h", 0.3056, 0.0331, 0.25], ["O", "6h", 0.1203, 0.5221, 0.25], ["O", "12i", 0.1781, 0.7599, 0.5706]], "relaxed_in": "r²SCAN+U (U = 2.5 eV on Fe)", "before_relaxation": {"source": "a measured one from the Crystallography Open Database", "space_group": "P6_3/m", "cell": {"a": 7.872, "c": 7.326}, "sites": [["Fe", "4f", "1/3", "2/3", 0.0461], ["Se", "6h", 0.3037, 0.0338, 0.25], ["O", "6h", 0.1197, 0.5204, 0.25], ["O", "12i", 0.1794, 0.7627, 0.5707]]}}, "values": {"formation_energy_eV_per_atom": -1.184, "energy_above_hull_meV_per_atom": 0, "band_gap_eV": 2.71, "gap_is_direct": false, "least_direct_gap_eV": 2.75, "density_g_per_cm3": 4.06, "volume_Å3_per_atom": 14.38, "magnetic_order": "antiferromagnetic", "kind_of_order_is_decided_in_this_method": true, "net_moment_μB_per_formula_unit": 0.0, "dimensions_of_bonding": 3, "is_polar": false, "nearest_neighbours_Å": {"Se–O": 1.69, "Fe–O": 1.93}, "neighbours": {"Fe": "6 O (3 at 1.93 and 3 at 2.12 Å) [FeO₆ octahedron, angles 75 to 101°]", "Se": "3 O (2 at 1.69 and 1 at 1.73 Å) [SeO₃ trigonal pyramid]", "O1": "1 Se at 1.73 Å and 2 Fe at 2.12 Å", "O2": "1 Se at 1.69 Å and 1 Fe at 1.93 Å (Se–O–Fe 144°)"}, "shortest_distances_of_other_pairs_Å": {"Fe–Fe": 3.0}, "lowest_mixture_of_other_formulas": [{"formula": "Fe2O(SeO3)2", "space_group": "Pccn", "share_of_atoms": 0.589, "formation_energy_eV_per_atom": -1.267, "structure_is_from": "the Materials Project"}, {"formula": "Fe2Se6O15", "space_group": "P2_1/c", "share_of_atoms": 0.411, "formation_energy_eV_per_atom": -1.042, "structure_is_from": "the Materials Project"}], "energy_above_that_mixture_meV_per_atom": -9}, "measured": ["Measured at an unlisted temperature: a = 7.872 Å and c = 7.326 Å (Kovrugin et al., The Journal of Physical Chemistry C, 2016; COD 1542288). The relaxed volume is 2.4% larger. In the measured cell, the relaxed fractional coordinates put every atom within 0.02 Å of its measured place.", "Measured on Fe2(SeO3)3 (phase not stated): formation enthalpy -1706.2 kJ/mol (298 K).", "Measured on Fe2(SeO3)3 (phase not stated): formation enthalpy -1706.2 kJ/mol, or -1.2631 eV/atom (298 K).", "Measured: volume 14.04 Å³/atom (293 K, diffraction)."], "notes_on_the_results": {"notes": ["Through its 6 O, Fe shares a face with 1 Fe, and corners with 6 Se. Through its 3 O, Se shares corners with 4 Fe.", "The relaxed crystal is itself among the listed phases, and the Materials Project or the COD lists a sample in its space group.", "Occupations of the d shells' natural orbitals, out of 1 for each spin, with U = 2.5 eV on Fe: Fe, majority 0.99 × 5 and minority 0.24 × 2, 0.10 × 2, 0.08.", "The band gap is indirect, from M to Γ. The least direct gap lies at a point near k = (0.34, 0.22, 0.15). Here k is in the reciprocal axes of the conventional cell."]}, "run_times": {"relaxation_and_ground_state": ["The learned potential PET-OMat, first guess at the structure, which DFT may not use (28 atoms): 10 s on 4 vCPUs (AMD EPYC).", "r²SCAN+U single point, 8 runs (28 atoms): from 11 s (3×3×3 k-mesh, light settings) to 29 s (36 k-points, spin-polarised) on 4 vCPUs (AMD EPYC), summing to 2.5 min.", "r²SCAN+U single point, 10 runs (spin-polarised): from 7 s (28 atoms, 48 k-points, light settings) to 38 s (56 atoms, 32 k-points, light settings) on 16 vCPUs, summing to 3.4 min.", "r²SCAN+U relaxation, 2 runs (28 atoms, 3×3×3 k-mesh, spin-polarised): 14 s (5 steps) and 15 s (7 steps) on 16 vCPUs (AMD EPYC).", "r²SCAN+U single point with band energies, 4 runs (28 atoms, 5×5×5 k-mesh, spin-polarised): from 29 s (bands at 21 k-points) to 57 s (bands at 71 k-points) on 16 vCPUs (AMD EPYC), summing to 2.6 min.", "Together these used 1.9 vCPU-hours."]}}